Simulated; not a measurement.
{"series": "Monolayers with P on the site of a cation beside O on the site of an anion", "what_changes": "the host", "about": "These values are gathered from the members' own records, and the series may have further members that aren't given here. A pair of members is compared in the methods that have both. The methods disagree on it if two put it in opposite orders, each by more than any stated margin, and it's otherwise too close to tell if one is within that margin. Signs are counted likewise. A percentage is null where the mean size is within the margin. Agreement between methods doesn't show that they're right.", "quantities": [{"quantity": "the neutral defect's formation energy, with every element from its own phase, in eV", "methods_and_checks": ["Plane-wave DFT, of single defects or pairs in free-standing monolayers, in cells of 72 to 252 sites at Γ, with no spin–orbit coupling. Each charge's lowest shape and spin was searched for, and charged cells are corrected to a lone defect. HSE06, r²SCAN+rVV10 and rev-vdW-DF2 are relaxed on their own lattices. The screened hybrid, whose exact exchange follows the sheet's screening, is a single point on HSE06's structure. X_Y is X on a site of Y, v a vacancy, ad an adatom and i an interstitial. The levels missed their lab check, by about 15% of the gap against 12 that were measured on substrates, and ordered those no better than chance. HSE06's type of doping was right in 24 of 26 cases. No formation energy was checked against a measurement."], "members": [{"member": "P_B–O_N in h-BN", "note": "The defect bends or strains the whole cell, so its energies depend on the cell's size, and a substrate would change them.", "HSE06": 2.39, "r²SCAN+rVV10": 2.33, "rev-vdW-DF2": 2.27}, {"member": "P_In–O_Se in InSe", "note": "At the charge 0 the same atoms were 0.3 eV lower as another defect, in HSE06, which isn't counted.", "HSE06": 1.16, "r²SCAN+rVV10": 0.93, "rev-vdW-DF2": 0.5}], "agreement": {"margin": 0.1, "all methods": {"on_each_member's_sign": {"agree": 2, "disagree": 0}, "on_each_pair's_order": {"agree": 1, "disagree": 0}}, "r²SCAN+rVV10 against HSE06": {"on_each_member's_sign": {"agree": 2, "disagree": 0}, "on_each_pair's_order": {"agree": 1, "disagree": 0}, "mean_difference": -0.145, "mean_absolute_difference_as_percent_of_the_mean_size": 8.2, "mean_absolute_difference_in_changes_between_members_as_percent_of_their_mean_size": 13.8}, "rev-vdW-DF2 against HSE06": {"on_each_member's_sign": {"agree": 2, "disagree": 0}, "on_each_pair's_order": {"agree": 1, "disagree": 0}, "mean_difference": -0.39, "mean_absolute_difference_as_percent_of_the_mean_size": 22.0, "mean_absolute_difference_in_changes_between_members_as_percent_of_their_mean_size": 43.9}}}, {"quantity": "the (+1/0) level, in eV above the middle of each method's own gap", "methods_and_checks": ["Plane-wave DFT, of single defects or pairs in free-standing monolayers, in cells of 72 to 252 sites at Γ, with no spin–orbit coupling. Each charge's lowest shape and spin was searched for, and charged cells are corrected to a lone defect. HSE06, r²SCAN+rVV10 and rev-vdW-DF2 are relaxed on their own lattices. The screened hybrid, whose exact exchange follows the sheet's screening, is a single point on HSE06's structure. X_Y is X on a site of Y, v a vacancy, ad an adatom and i an interstitial. The levels missed their lab check, by about 15% of the gap against 12 that were measured on substrates, and ordered those no better than chance. HSE06's type of doping was right in 24 of 26 cases. No formation energy was checked against a measurement."], "members": [{"member": "P_B–O_N in h-BN", "note": "HSE06's gap is 5.67 eV.", "HSE06": -0.77, "screened hybrid": -0.61, "r²SCAN+rVV10": -1.11, "rev-vdW-DF2": -0.86}, {"member": "P_In–O_Se in InSe", "note": "HSE06's gap is 2.27 eV. At the charge 0 the same atoms were 0.3 eV lower as another defect, in HSE06, which isn't counted."}]}, {"quantity": "the (0/-1) level, in eV above the middle of each method's own gap", "methods_and_checks": ["Plane-wave DFT, of single defects or pairs in free-standing monolayers, in cells of 72 to 252 sites at Γ, with no spin–orbit coupling. Each charge's lowest shape and spin was searched for, and charged cells are corrected to a lone defect. HSE06, r²SCAN+rVV10 and rev-vdW-DF2 are relaxed on their own lattices. The screened hybrid, whose exact exchange follows the sheet's screening, is a single point on HSE06's structure. X_Y is X on a site of Y, v a vacancy, ad an adatom and i an interstitial. The levels missed their lab check, by about 15% of the gap against 12 that were measured on substrates, and ordered those no better than chance. HSE06's type of doping was right in 24 of 26 cases. No formation energy was checked against a measurement."], "members": [{"member": "P_B–O_N in h-BN", "note": "HSE06's gap is 5.67 eV.", "HSE06": 2.25, "screened hybrid": 2.56, "r²SCAN+rVV10": 1.95, "rev-vdW-DF2": 1.91}, {"member": "P_In–O_Se in InSe", "note": "HSE06's gap is 2.27 eV. At the charge 0 the same atoms were 0.3 eV lower as another defect, in HSE06, which isn't counted.", "HSE06": 1.03, "screened hybrid": 0.93, "r²SCAN+rVV10": 0.91, "rev-vdW-DF2": 1.0}], "agreement": {"margin": 0.1, "all methods": {"on_each_member's_sign": {"agree": 2, "disagree": 0}, "on_each_pair's_order": {"agree": 1, "disagree": 0}}, "screened hybrid against HSE06": {"on_each_member's_sign": {"agree": 2, "disagree": 0}, "on_each_pair's_order": {"agree": 1, "disagree": 0}, "mean_difference": 0.105, "mean_absolute_difference_as_percent_of_the_mean_size": 12.5, "mean_absolute_difference_in_changes_between_members_as_percent_of_their_mean_size": 33.6}, "r²SCAN+rVV10 against HSE06": {"on_each_member's_sign": {"agree": 2, "disagree": 0}, "on_each_pair's_order": {"agree": 1, "disagree": 0}, "mean_difference": -0.21, "mean_absolute_difference_as_percent_of_the_mean_size": 12.8, "mean_absolute_difference_in_changes_between_members_as_percent_of_their_mean_size": 14.8}, "rev-vdW-DF2 against HSE06": {"on_each_member's_sign": {"agree": 2, "disagree": 0}, "on_each_pair's_order": {"agree": 1, "disagree": 0}, "mean_difference": -0.185, "mean_absolute_difference_as_percent_of_the_mean_size": 11.3, "mean_absolute_difference_in_changes_between_members_as_percent_of_their_mean_size": 25.4}}}]}